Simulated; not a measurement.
{"formula": "Li3NiCoMnO6", "space_group": "C2", "property": "the optical frequencies, with the atoms that move in each", "method": {"name": "lattice dynamics at Γ, starting from the crystal as relaxed in PBE0", "program": "our DFT code", "run_in": "PBE0", "as_run": ["Our DFT code calculated the vibrations at Γ by perturbation theory in PBE0, for the relaxed crystal, in its magnetic order. The force constants come from a coarser k-mesh than usual, on which soft polar vibrations come out too soft."], "in_general": "The harmonic frequencies at the zone centre of the primitive cell are calculated in the ground state's own method and magnetic order, for a metal or an insulator. They leave out the longitudinal shift, anharmonicity and the rest of the zone, so they can't show that a crystal is stable. Against 15 or more crystals' measurements, r²SCAN's and HSE06's highest frequency was typically 2 or 3% off, more if soft. Our DFT code gives the force constants, or VASP the forces on displaced atoms, from which our own scripts take them. The scripts impose the crystal's symmetry and the acoustic sum rule, and find the modes.", "caveats": ["The real crystal has Ni, Co and Mn mixed on one site. This is an ordered model of it."]}, "notes": ["Our DFT code calculated the vibrations at Γ by perturbation theory in PBE0, for the relaxed crystal, in its magnetic order. The force constants come from a coarser k-mesh than usual, on which soft polar vibrations come out too soft."], "values": {"lowest_optical_vibration_at_Γ_in_cm⁻¹": 186, "highest_vibration_at_Γ_without_the_longitudinal_shift_in_cm⁻¹": 634}, "structure": {"cell": {"a": 4.943, "b": 8.542, "c": 5.01, "beta": 109.35}, "sites": [["Li", "2a", 0, 0, 0], ["Li", "2a", 0, 0.3331, 0], ["Li", "2a", 0, 0.6704, 0], ["Ni", "2b", 0, 0.1671, 0.5], ["Co", "2b", 0, 0.8337, 0.5], ["Mn", "2b", 0, 0.5, 0.5], ["O", "4c", 0.2205, 0.6652, 0.7241], ["O", "4c", 0.2466, 0.4907, 0.2797], ["O", "4c", 0.2498, 0.345, 0.7222]], "relaxed_in": "PBE0", "starting_structure": "a calculated one from the Materials Project"}, "notes_on_the_results": {"notes": ["Optical vibrations at Γ in cm⁻¹, each with the element that has the largest share of its kinetic energy: 186 (45% Li), 201 (53% Li), 218 (92% Li), 261 (48% Li), 283 (64% Ni), 292 (66% Ni), 315 (58% Li), 331 (57% Li), 342 (74% Li), 346 (62% Li), 353 (70% Li), 380 (55% Li), 385 (50% O), 405 (49% Li), 415 (73% O), 422 (28% Li), 425 (65% O), 442 (50% Li), 465 (86% O), 468 (86% O), 473 (88% O), 501 (73% O), 501 (69% O), 510 (88% O), 511 (89% O), 530 (95% O), 540 (93% O), 544 (98% O), 552 (80% O), 557 (87% O), 596 (99% O), 606 (44% O), 634 (100% O). In a polar crystal these are the transverse frequencies.", "Each element's frequency in cm⁻¹, if one of its atoms moved in every primitive cell, all in step, with the other atoms held, as a root mean square over sites and directions: Li 344, Ni 264, Co 373, Mn 373 and O 488. The root mean square of all the frequencies at Γ, with the three acoustic ones as zero, is 422 cm⁻¹."]}, "run_times": {"this_calculation": ["Our DFT code, PBE0 DFPT Γ-point phonons with their ground state (24 atoms, 18 k-points, spin-polarised): 2.6 h on 16 vCPUs (AMD EPYC)."]}}